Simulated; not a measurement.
{"formula": "Sc3IrGe2", "space_group": "Pnma", "property": "Bader charges", "method": {"name": "r²SCAN, with Bader's analysis of the density", "program": "our DFT code", "known_error": "In our tests on over 100 crystals, our DFT code's and VASP's mean charges of an element differed by 0.01 e in the median, and by about 0.3 e at most, in perchlorates, where our DFT code's match a calculation with all the electrons."}, "notes": ["Sites are numbered by element in the order of the structure's list, and are given only where an element's atoms differ by 0.05 e or more.", "A Bader charge is not an oxidation state: in a salt it's usually smaller, and in an alloy it also counts how the atoms share the space.", "Our own script averages the atoms' charges, and gives any maximum of the density on a bond between two like atoms of a non-metal or metalloid to those atoms.", "Electrons between the atoms, as in an electride, count as an atom's unless the density has a maximum there.", "The values leave out spin–orbit coupling."], "values": {"mean_charges_e": {"Sc": 1.54, "Ir": -1.84, "Ge": -1.39}, "charges_of_unlike_sites_e": {"Ge1": -1.13, "Ge2": -1.66}, "mean_basin_volumes_Å3": {"Sc": 11.9, "Ir": 25.6, "Ge": 27.5}}, "structure": {"cell": {"a": 11.034, "b": 4.131, "c": 10.202}, "sites": [["Sc", "4c", 0.0524, 0.25, 0.1302], ["Sc", "4c", 0.2338, 0.25, 0.7999], ["Sc", "4c", 0.368, 0.25, 0.0604], ["Ir", "4c", 0.1248, 0.25, 0.3783], ["Ge", "4c", 0.003, 0.25, 0.6839], ["Ge", "4c", 0.3195, 0.25, 0.5089]], "relaxed_in": "r²SCAN", "starting_structure": "a calculated one from the Alexandria database"}, "ground_state": {"method": "r²SCAN", "program": "our DFT code", "energy_above_hull_meV_per_atom": 67, "magnetic_order": "none"}, "run_times": {"this_property": ["Our DFT code, r²SCAN single point with Bader charges (24 atoms, 216 k-points): 49 s on 16 vCPUs (Intel Xeon)."]}}